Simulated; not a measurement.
{"formula": "Sc2Se3", "space_group": "C2/m", "property": "point defect", "of": {"defect": "Zn on Sc's site", "site": ["Sc", "4g", 0, 0.3339, 0]}, "method": {"name": "HSE06 supercell at one k-point, with the atoms held where r²SCAN left them after a search in PBEsol, and corrected for its size", "program": "VASP 6.6.1, with our DFT code for the band gap and the permittivities, and pydefect 0.10.1 for the correction"}, "notes": ["Charges from +1 to −1 were calculated, in a supercell of 50 atoms whose images lie 10.9 Å apart. There, at one mean-value k-point, away from Γ, VASP relaxed twelve defect structures with PBEsol, and then, with r²SCAN, the best at each charge that the defect held. A relaxation stops, often at its first step in the second functional, once it is predicted to gain under 4 meV more in the first or 8 meV in the second, and that gain is counted. One that runs out of steps may have up to 50 meV left. The size correction (after Kumagai and Oba) uses a static permittivity of 22 to 24 by axis. Of three sites it is on the one that is lowest at a charge of −1, by 0.12 and 0.14 eV in PBEsol. Its other charges were started only there, and on another site its levels may differ.", "This Zn has no valence electron left to give once the defect's charge is −1, so at +1 the further holes are on the host's atoms. Only the nearest neighbours are listed, so longer bonds may be left out."], "caution": "Some of these results are doubtful; see the notes after them.", "values": {"host_band_gap_eV": 1.4, "stable_charges": [1, 0, -1], "transition_levels": [{"charges": "+1/0", "above_valence_band_eV": 0.01, "below_conduction_band_eV": 1.39}, {"charges": "0/-1", "above_valence_band_eV": 0.01, "below_conduction_band_eV": 1.39, "kind": "shallow acceptor"}]}, "structure": {"cell": {"a": 6.67, "b": 11.542, "c": 6.666, "beta": 109.55}, "sites": [["Sc", "2a", 0, 0, 0], ["Sc", "2d", 0, 0.5, 0.5], ["Sc", "4g", 0, 0.3339, 0], ["Se", "4i", 0.2565, 0, 0.7514], ["Se", "8j", 0.2487, 0.3362, 0.7553]], "relaxed_in": "r²SCAN", "starting_structure": "a calculated one from the Alexandria database"}, "ground_state": {"method": "r²SCAN", "program": "our DFT code", "energy_above_hull_meV_per_atom": 0, "magnetic_order": "none"}, "notes_on_the_results": {"notes": ["VASP then ran HSE06 on three of the defect's structures and on the perfect cell, with the atoms held. Those are the states that were stable in r²SCAN or might become so, and the hybrid hasn't tested any other charge. The valence-band top is the perfect cell's highest level, moved by r²SCAN's step from its k-point to the true top, and the gap of 1.4 eV is HSE06's by our DFT code.", "As the Fermi level rises through the gap, the defect's charge goes from +1 to 0, then −1. (+1/0) lies 0.01 eV above the valence-band top and 1.39 eV below the conduction-band bottom. (0/−1) is shallow: no deeper state of its hole was found, and a hydrogen-like model with a calculated band mass of 0.47 free-electron masses binds it by roughly 0.012 eV.", "Counting from the valence-band top, the study from r²SCAN's energies, in the same gap, has (0/−1) shallow, about 0.012 eV from the valence-band top by a hydrogen-like model.", "At a charge of −1, it has 4 Se at 2.49 to 2.53 Å, where Sc had 6 Se at 2.69 to 2.74 Å (of which 2 Se are now 3.26 Å away), and lies 0.6 Å off the site. At a charge of +1, it has 4 Se at 2.40 to 2.58 Å, where Sc had 6 Se at 2.69 to 2.74 Å (of which 2 Se are now 3.37 to 3.77 Å away), and lies 1.2 Å off the site, and one Se atom has moved 1.2 Å towards the defect's site, and two Se have formed a bond of 2.43 Å.", "A shallow level's depth isn't the hybrid's own, since the model takes its mass and permittivity from the study in r²SCAN. The level (+1/0) lies so near the valence-band top that the charge +1 may not be stable.", "Another form of this crystal is 2 meV per atom lower, so this one may be unstable to a distortion that this supercell can't hold.", "The remaining notes are on the crystal's structure and ground state.", "At its size, the gap in r²SCAN is typically 20 to 40% too narrow, by our tests, and can be under half the real one."], "on_the_method": {"known_error": "Only two deep acceptors' levels were checked, which were 0.06 and 0.13 eV deeper than measured."}}, "run_times": {"this_property": ["Our DFT code, r²SCAN single point (10 atoms, 36 k-points): 6 s on 4 vCPUs (AMD EPYC).", "Our DFT code, HSE06 single point (10 atoms, 4×4×4 k-mesh): 45 s on 16 vCPUs (AMD EPYC).", "Our DFT code, r²SCAN single point with band energies (10 atoms, 84 k-points, bands at 4 k-points): 13 s on 4 vCPUs (AMD EPYC).", "Our DFT code, r²SCAN DFPT Γ-point phonons, permittivity and Born charges with their ground state (10 atoms, 4×4×4 k-mesh, 6×6×6 k-mesh for the density and further k-points of its own for the field's response): 92 s on 16 vCPUs (AMD EPYC).", "pydefect, finite-size charge corrections, 14 runs: 2 to 3 s each on 4 vCPUs (AMD EPYC), summing to 34 s.", "Its runs, timed or not, include those on the perfect crystal, and the semilocal search for the defect's structures."]}}